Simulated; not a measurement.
{"series": "Nb through openings in monolayer h-BN", "what_changes": "the opening", "about": "These values are gathered from the members' own records, and the series may have further members that aren't given here. A pair of members is compared in the methods that have both. The methods disagree on it if two put it in opposite orders, each by more than any stated margin, and it's otherwise too close to tell if one is within that margin. Signs are counted likewise. A percentage is null where the mean size is within the margin. Agreement between methods doesn't show that they're right.", "quantities": [{"quantity": "the barrier for one neutral atom to pass through, from where it lands on the upper face (0 where it falls into the opening; a low one can hide a deep trap, as it leaves out the energy to get away), in eV"}, {"quantity": "the atom's binding energy in the deepest minimum that was found at the opening with the sheet's atoms in their places, from the free atom (positive where it binds), in eV", "methods_and_checks": ["Plane-wave PAW DFT in our DFT code, on a neutral, free-standing sheet. r²SCAN+rVV10 (in TaS₂ and NbS₂, rev-vdW-DF2) relaxed the minima and paths, which the learned potential PET-MAD-S 1.6 proposed, and the other functionals are single points at its structures. The barriers are unchecked, as we found no measured one for a metal's passage through a known opening. Against related measurements, mostly on supported sheets or bulk crystals, r²SCAN+rVV10 missed two of our marks. Taking a top under the free atom's energy plus 0.3 eV as passable, it gave 4 of 5 reported outcomes (3 of them inferred with DFT's help), but not the only one that was blocked, Au at bilayer silica. For K on graphene it gave a binding 46% (0.46 eV) stronger, and a height just over 7% lower, than those on graphite, against marks of 25% and 7%. It met our marks on 6 bond lengths in graphene's holes (1.2% off on average; 4 are EXAFS fits of N-doped carbon powders) and on adatoms' sites and magnetism (5 of 6 right, but not Co's site). The search can miss a lower path or minimum. A second one, with other random starts and twice the effort, moved 5 of 58 random cases' barriers by over 0.1 eV: one down by 0.4 eV (53%), and four up by 8 to 14%. Another learned potential led DFT to a barrier over 0.1 eV lower in 2 of 27 (by 4 to 5%), and to such a deeper minimum in 1 of 28 (by 7% of its binding). Cells about twice as large moved 10 barriers by 0.05 eV on average (1.5% of their mean, but 45% of the smallest), and their binding energies by up to 7%, though the cases that depend most on the k-mesh weren't among them. In 4 cases VASP, on the same structures, differed by up to 0.02 eV in the barrier (at most 8%) and up to 0.13 eV in the binding energy (29% of that one)."], "members": [{"member": "a 21.8° tilt boundary of pentagons and heptagons, with B–B bonds", "r²SCAN+rVV10": 1.46, "HSE06+rVV10": 1.41, "rev-vdW-DF2": 1.58, "RPBE": 1.02}, {"member": "a 21.8° tilt boundary of pentagons and heptagons, with N–N bonds", "note": "In its deepest minimum the guest has opened a bond of the sheet, and pushed one N 1.6 Å from its site. That minimum still counts, as each atom keeps at least half of its bonds.", "r²SCAN+rVV10": 3.44, "HSE06+rVV10": 3.06, "rev-vdW-DF2": 3.99, "RPBE": 3.6}, {"member": "no defect", "r²SCAN+rVV10": 0.93, "rev-vdW-DF2": 1.03, "RPBE": 0.47}, {"member": "a single B vacancy", "r²SCAN+rVV10": 10.73, "HSE06+rVV10": 11.07, "rev-vdW-DF2": 11.16, "RPBE": 10.27}, {"member": "a single B vacancy whose 3 rim atoms are replaced by O", "note": "In its deepest minimum the guest has opened a bond of the sheet, and pushed one O 2.4 Å from its site. That minimum still counts, as each atom keeps at least half of its bonds.", "r²SCAN+rVV10": 1.15, "HSE06+rVV10": 1.06, "rev-vdW-DF2": 1.84, "RPBE": 1.09}, {"member": "a single N vacancy", "note": "In r²SCAN+rVV10 a minimum with an atom of the sheet out of its place lies 0.74 eV deeper.", "r²SCAN+rVV10": 3.82, "HSE06+rVV10": 4.0, "rev-vdW-DF2": 4.29, "RPBE": 3.47}, {"member": "a divacancy", "r²SCAN+rVV10": 9.1, "HSE06+rVV10": 9.36, "rev-vdW-DF2": 9.41, "RPBE": 8.43}, {"member": "a four-atom hole (one B and its three neighbours)", "r²SCAN+rVV10": 3.17, "HSE06+rVV10": 3.24, "rev-vdW-DF2": 3.23, "RPBE": 2.3}, {"member": "a four-atom hole (one N and its three neighbours)", "r²SCAN+rVV10": 12.88, "HSE06+rVV10": 12.79, "rev-vdW-DF2": 12.05, "RPBE": 10.81}, {"member": "a four-atom hole (one N and its three neighbours) whose 6 rim atoms are replaced by O", "note": "The top is a crossing of two electronic states, and not a smooth saddle. Other functionals would put that crossing elsewhere, so their single points there are probably too low.", "r²SCAN+rVV10": 0.86, "HSE06+rVV10": 0.77, "rev-vdW-DF2": 0.87, "RPBE": 0.26}, {"member": "a four-atom hole (one N and its three neighbours) whose 6 rim atoms each carry one H", "note": "In r²SCAN+rVV10 a minimum with an atom of the sheet out of its place lies 2.79 eV deeper.", "r²SCAN+rVV10": 0.96, "HSE06+rVV10": 0.93, "rev-vdW-DF2": 1.05, "RPBE": 0.45}, {"member": "a six-atom hole (one ring)", "r²SCAN+rVV10": 7.24, "HSE06+rVV10": 7.19, "rev-vdW-DF2": 7.52, "RPBE": 6.86}, {"member": "a six-atom hole (one ring) whose 6 rim atoms each carry one H", "r²SCAN+rVV10": 1.32, "HSE06+rVV10": 1.27, "rev-vdW-DF2": 1.62, "RPBE": 0.93}]}]}